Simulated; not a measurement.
{"material": "amorphous Si₅₀N₂₉C₁₁H₁₀ at 2.714 g/cm³", "family": "covalent amorphous films", "design": {"base": "Si", "second": "H", "second_percent": 10, "third": "N", "third_percent": 29, "fourth": "C", "fourth_percent": 11, "packing": 102}, "nominal_atomic_percent": {"C": 11.0, "H": 10.0, "N": 29.0, "Si": 50.0}, "method": "One cell of this glass, which learned potentials quenched from the melt and DFT then relaxed. One cell's values scatter about the glass's. Springs hindered gas molecules from forming while it was hot, and where there is Si they also hinder any O from bonding to C or H. The density is an input. So fast a quench leaves far more dangling bonds than a real film has, and the composition may really crystallise or unmix. VASP then calculated the cells in r²SCAN+rVV10 at one k-point, without spin. A cell counts as relaxed if no force is over 0.15 eV/Å. A learned potential proposes how the ions follow a strain or a field, and directions in which it slides are pinned. That can leave one cell's modulus a fifth too high. The moduli are Voigt's averages, an upper bound. Neighbours are counted within 0.4 Å of the sum of their covalent radii but not across four-membered rings, and their means are over the atoms other than hydrogen. The mean bond length averages each kind of bond's median, and leaves out bonds to hydrogen. The formation energy is from the elements' crystals and molecules, whose runs had their own cutoff and k-meshes, with no correction. The electrons' responses are plain r²SCAN's. The spectrum is of independent electrons on a finer mesh, with the empty bands raised by HSE06's shift. The index is at 633 nm, from ε∞ in a finite field, with that spectrum's dispersion. A defect's absorption can pull a cell's index below √ε∞.", "check_against_measurements": {"summary": "Against measurements on deposited films, at their measured densities, this method's mean error, and its root-mean-square error in a change, were: Young's modulus 15% high and 31% (9 cases, and 4 with no value); index 31% high and 76% (10 cases, and 7 with no value); dielectric constant κ 4% low and 23% (13 cases, and 1 with no value). Over amorphous materials of all sorts, they were 1% high and 2% for 50 bond lengths, and 1% high and 13% for 53 coordination numbers. The index did no better than predicting no change. No formation energy or thermal conductivity was compared.", "properties": {"Young's modulus": {"bar": "missed, with an error in a change of 31%, against a bar of 22% and 143% for predicting no change", "least_change_taken_as_resolved": "37%"}, "dielectric constant κ": {"bar": "missed, with an error in a change of 23%, against a bar of 15% and 40% for predicting no change", "least_change_taken_as_resolved": "27%"}, "mean bond length": {"bar": "missed, with an error in a change of 2.7% among films, against a bar of 2% and 22% for predicting no change", "least_change_taken_as_resolved": "4%"}, "mean coordination number": {"bar": "missed, with an error in a change of 13% (15% among films), against a bar of 10% and 69% for predicting no change", "least_change_taken_as_resolved": "17%"}}, "failed": {"refractive index": "an error in a change of 76%, against a bar of 3.5% and 18% for predicting no change"}}, "atoms_in_the_cell": {"C": 12, "H": 11, "N": 31, "Si": 54}, "density_g_per_cm3": 2.714, "youngs_modulus_gpa": 177.163, "mean_coordination": 3.701, "mean_bond_length_angstrom": 1.927, "formation_energy_ev_per_atom": -0.378, "pressure_gpa": 2.457, "bulk_modulus_gpa": 125.909, "shear_modulus_gpa": 69.998, "hse06_gap_between_levels_at_gamma_ev": 0.731, "failures": ["It gave no response to a field. Its ε∞ was very uneven or far too large, as a level in the gap can make it, and is left out."], "structure_from_the_learned_potential": {"cubic_cell_side_angstrom": 10.882, "positions_angstrom": {"C": [[6.742, 4.717, 9.528], [6.343, 3.695, 6.571], [0.676, 4.742, 1.381], [9.303, 0.492, 8.988], [1.919, 4.419, 0.425], [8.669, 6.355, 5.807], [2.371, 10.194, 2.7], [2.361, 0.801, 2.201], [2.192, 5.554, 10.33], [3.696, 9.818, 3.386], [2.637, 3.703, 3.218], [7.136, 6.476, 5.729]], "H": [[3.294, 0.979, 1.66], [2.816, 5.19, 9.512], [1.381, 8.113, 10.206], [1.77, 6.813, 8.365], [6.434, 4.224, 10.447], [8.665, 0.446, 9.863], [8.488, 0.718, 1.038], [10.333, 0.498, 9.328], [9.14, 10.467, 8.407], [1.224, 5.811, 9.875], [2.383, 9.612, 1.757]], "N": [[2.538, 8.952, 7.204], [2.662, 4.126, 6.058], [4.211, 3.635, 8.642], [1.037, 10.467, 10.763], [2.216, 6.52, 3.03], [0.73, 1.787, 4.381], [2.813, 6.758, 10.862], [9.374, 3.517, 8.782], [9.601, 6.323, 2.758], [9.18, 4.584, 0.335], [4.339, 5.45, 1.662], [7.106, 1.786, 3.504], [5.207, 4.642, 4.218], [10.733, 8.833, 4.247], [1.444, 3.347, 8.576], [9.334, 1.03, 4.728], [0.097, 5.171, 7.109], [6.569, 3.848, 1.797], [10.368, 2.291, 6.939], [9.444, 2.764, 2.395], [0.219, 4.917, 4.42], [3.625, 1.771, 4.795], [0.297, 2.21, 0.244], [1.904, 6.688, 5.787], [10.703, 7.961, 7.079], [0.353, 10.562, 6.41], [2.868, 1.667, 10.12], [9.24, 6.314, 8.924], [0.147, 8.562, 1.756], [8.009, 4.393, 4.083], [10.631, 0.265, 2.314]], "Si": [[0.577, 9.751, 2.97], [5.316, 0.839, 7.866], [1.201, 5.126, 5.822], [7.34, 10.683, 1.218], [6.405, 7.463, 2.256], [7.893, 9.133, 2.922], [9.854, 7.995, 2.929], [8.601, 4.782, 9.594], [2.875, 3.247, 7.572], [6.686, 4.737, 5.195], [1.295, 4.991, 3.063], [5.315, 2.753, 1.032], [6.238, 9.622, 7.823], [3.423, 1.234, 6.562], [4.031, 7.478, 9.806], [5.665, 4.419, 8.031], [6.159, 6.5, 9.526], [10.723, 1.194, 5.741], [4.271, 9.603, 10.645], [7.311, 7.787, 0.122], [4.365, 8.798, 4.922], [2.795, 7.185, 4.476], [4.668, 0.294, 4.227], [0.355, 8.86, 0.048], [9.379, 5.468, 4.322], [2.405, 10.874, 9.725], [6.502, 9.769, 10.145], [7.627, 0.924, 4.941], [5.904, 1.048, 2.481], [10.179, 1.531, 3.358], [10.24, 9.176, 5.913], [4.516, 2.191, 9.656], [8.975, 2.013, 7.996], [3.413, 3.996, 1.544], [10.804, 3.659, 7.858], [4.474, 8.794, 1.975], [1.632, 2.898, 10.228], [1.888, 10.541, 7.307], [2.228, 1.969, 3.636], [1.503, 7.617, 7.184], [7.795, 9.631, 5.877], [7.813, 3.208, 2.87], [3.308, 6.832, 1.647], [5.727, 5.176, 2.584], [10.078, 5.905, 1.085], [5.858, 6.681, 7.192], [0.815, 0.793, 1.073], [6.964, 2.06, 6.836], [9.763, 6.473, 7.25], [9.471, 7.457, 10.276], [4.217, 8.385, 7.492], [10.253, 3.433, 1.042], [6.596, 8.022, 4.73], [3.773, 3.754, 4.682]]}}, "structure_relaxed_by_dft": {"cubic_cell_side_angstrom": 10.882, "positions_angstrom": {"C": [[6.735, 4.711, 9.575], [6.27, 3.698, 6.582], [0.673, 4.72, 1.39], [9.379, 0.455, 8.949], [1.906, 4.422, 0.429], [8.666, 6.348, 5.836], [2.385, 10.222, 2.774], [2.37, 0.8, 2.213], [2.162, 5.572, 10.342], [3.709, 9.834, 3.489], [2.645, 3.708, 3.232], [7.135, 6.472, 5.774]], "H": [[3.289, 0.971, 1.646], [2.754, 5.209, 9.5], [1.378, 8.126, 10.076], [1.782, 6.732, 8.365], [6.45, 4.184, 10.486], [8.955, 0.461, 9.952], [8.448, 0.986, 0.883], [10.464, 0.41, 9.053], [9.052, 10.423, 8.442], [1.179, 5.848, 9.922], [2.391, 9.614, 1.844]], "N": [[2.516, 8.918, 7.237], [2.649, 4.13, 6.058], [4.178, 3.66, 8.666], [1.068, 10.449, 10.767], [2.195, 6.512, 3.028], [0.729, 1.749, 4.359], [2.815, 6.768, 10.864], [9.356, 3.488, 8.786], [9.578, 6.315, 2.767], [9.175, 4.55, 0.341], [4.321, 5.462, 1.662], [7.127, 1.769, 3.494], [5.211, 4.668, 4.215], [10.659, 8.836, 4.229], [1.419, 3.315, 8.579], [9.317, 0.999, 4.728], [0.087, 5.158, 7.126], [6.568, 3.86, 1.811], [10.333, 2.288, 6.914], [9.437, 2.756, 2.412], [0.203, 4.897, 4.426], [3.643, 1.796, 4.817], [0.295, 2.191, 0.248], [1.873, 6.683, 5.78], [10.695, 7.942, 7.102], [0.367, 10.545, 6.388], [2.878, 1.675, 10.146], [9.248, 6.29, 8.959], [0.244, 8.547, 1.757], [8.002, 4.392, 4.111], [10.604, 0.239, 2.29]], "Si": [[0.594, 9.759, 2.997], [5.298, 0.878, 7.896], [1.183, 5.114, 5.83], [7.322, 0.027, 1.01], [6.309, 7.482, 2.403], [8.013, 9.073, 2.284], [9.903, 7.978, 2.877], [8.587, 4.751, 9.608], [2.855, 3.25, 7.576], [6.666, 4.742, 5.226], [1.286, 4.968, 3.075], [5.322, 2.783, 1.026], [6.189, 9.657, 7.755], [3.407, 1.239, 6.57], [4.023, 7.477, 9.773], [5.638, 4.454, 8.057], [6.146, 6.493, 9.632], [10.718, 1.185, 5.727], [4.273, 9.59, 10.651], [7.372, 7.877, 0.21], [4.337, 8.747, 4.964], [2.803, 7.136, 4.481], [4.77, 0.34, 4.255], [0.411, 8.836, 0.04], [9.373, 5.46, 4.344], [2.436, 10.881, 9.725], [6.496, 9.785, 10.065], [7.589, 0.911, 4.962], [5.906, 1.089, 2.447], [10.159, 1.499, 3.356], [10.217, 9.157, 5.934], [4.506, 2.235, 9.683], [8.948, 1.985, 7.992], [3.406, 3.994, 1.55], [10.782, 3.636, 7.854], [4.435, 8.838, 2.011], [1.626, 2.89, 10.232], [1.894, 10.516, 7.284], [2.24, 1.974, 3.64], [1.489, 7.574, 7.217], [7.8, 9.643, 5.879], [7.814, 3.212, 2.894], [3.283, 6.847, 1.649], [5.706, 5.176, 2.586], [10.073, 5.863, 1.101], [5.914, 6.711, 7.287], [0.819, 0.777, 1.075], [6.932, 2.068, 6.842], [9.757, 6.454, 7.276], [9.509, 7.425, 10.301], [4.236, 8.386, 7.406], [10.252, 3.407, 1.059], [6.6, 7.992, 4.766], [3.788, 3.754, 4.701]]}}, "run_times": ["melt and quenches on learned NEPs in LAMMPS, and an anneal on PET-MAD-S 1.6, 6 runs (106 to 108 atoms): 3,116 to 5,536 s each on 4 vCPUs (AMD EPYC, Intel Xeon).", "r²SCAN+rVV10 relaxation in VASP, 6 runs (106 to 108 atoms): 480 to 809 s each on 16 vCPUs (AMD EPYC).", "r²SCAN response to a field in VASP, 4 runs (108 atoms): 1,426 to 2,338 s each on 16 vCPUs (AMD EPYC).", "r²SCAN+rVV10 force constants in VASP, 4 runs (108 atoms): 556 to 642 s each on 16 vCPUs (AMD EPYC, Intel Xeon).", "r²SCAN+rVV10 elastic constants in VASP, 6 runs (106 to 108 atoms): 681 to 1,517 s each on 16 vCPUs (AMD EPYC, Intel Xeon).", "HSE06 levels in VASP, 4 runs (108 atoms): 61 to 106 s each on 16 vCPUs (AMD EPYC, Intel Xeon).", "r²SCAN optical spectrum in VASP, 4 runs (108 atoms): 380 to 724 s each on 16 vCPUs (AMD EPYC)."]}